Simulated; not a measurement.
{"formula": "Sc6AgAl2", "space_group": "P4_2/mnm", "property": "orbital make-up of the electronic states", "method": {"name": "r²SCAN, with Löwdin's projections of the states", "program": "our DFT code", "known_error": "In our tests on 61 crystals, our DFT code and VASP agreed within 0.05 eV on a centre and 1 point on a share nine times in ten, but another choice of orbitals often changes a share by 10 to 60% of itself, and typically moves a centre by 0.1 eV, or by 0.3 for an early metal's d and 0.7 for a metal's p."}, "notes": ["Our DFT code projects the states on free atoms' orbitals, made orthogonal by Löwdin's method, and our own script averages over energy, so counts and shares are approximate.", "A shell's centre is the mean energy of the middle 80% of its filled states, over all its element's atoms, and its marks are the means around their 10% and 90% points. Its count includes its share of the bonds, so a formally empty shell has one too.", "Energies are from the Fermi level, and states are counted down to −12 eV, or −17 for Sc 3d and Al 3p. A shell may have gaps between its marks, so its centre is a mean and needn't be a level. Weight in a distant band can pull a mark far out, and the centre too.", "Densities of states are of both spins, and are converged to about 5%, except beside narrow peaks and in dips. Those at the Fermi level are averaged over about 0.1 eV, so beside a steep edge they take in its tail.", "The rest of the states lies in shells that aren't named, such as most elements' outer s, or in no orbital, as between the atoms. Most metals' empty p shells aren't projected on, so their neighbours' counts and shares take in part of that weight.", "The d shell of Sc is wide enough to take in part of the neighbours' states, so its weight in the filled states and at the Fermi level can be too high."], "caution": "The crystal's structure or ground state is in some doubt; see the notes after the results.", "values": {"filled_shells": {"Sc 3d": {"electrons_per_atom": 1.8, "centre_eV": -1.17, "lower_mark_eV": -3.8, "upper_mark_eV": -0.2}, "Ag 4d": {"electrons_per_atom": 9.7, "centre_eV": -5.57, "lower_mark_eV": -5.8, "upper_mark_eV": -5.0}, "Al 3p": {"electrons_per_atom": 2.8, "centre_eV": -1.95, "lower_mark_eV": -4.0, "upper_mark_eV": -0.7}}, "states_at_the_fermi_level_per_eV_per_atom": 0.87, "mean_states_per_eV_per_atom_in_ranges_from_the_fermi_level": {"−1.5 to 0 eV": 0.84, "−0.3 to 0 eV": 0.97, "0 to 0.3 eV": 1.03, "0 to 1.5 eV": 1.12}, "shares_at_the_fermi_level_percent": {"Sc 3d": 81, "Al 3p": 6, "Ag 4d": 1, "the rest": 12}, "states_at_the_fermi_level_per_eV_per_atom_of_its_element": {"Sc 3d": 1.05, "Ag 4d": 0.077, "Al 3p": 0.24}}, "structure": {"cell": {"a": 9.133, "c": 4.661}, "sites": [["Sc", "4f", 0.3716, 0.3716, 0], ["Sc", "8i", 0.0252, 0.3194, 0], ["Ag", "2a", 0, 0, 0], ["Al", "4g", 0.2967, 0.7033, 0]], "relaxed_in": "r²SCAN", "starting_structure": "a calculated one from the Alexandria database"}, "ground_state": {"method": "r²SCAN", "program": "our DFT code", "energy_above_hull_meV_per_atom": 72, "magnetic_order": "antiferromagnetic", "kind_of_order_is_decided_in_this_method": false}, "notes_on_the_results": {"notes": ["Within 1.5 eV of the Fermi level the density of states, per eV and atom and averaged over about 0.1 eV, is highest (1.46) at +0.55 eV. Within 1.5 eV of the Fermi level it is lowest (0.64) at −0.95 eV.", "The remaining notes are on the crystal's structure and ground state.", "The magnetic order is undecided, since the lowest states are too close to rank with confidence. DFT often gives a metal weak moments that the real one lacks, so this one's may not be real.", "In its magnetic order, a distortion shifts atoms by up to 0.01 Å, which is averaged out in the structure that is given."]}, "run_times": {"this_property": ["Our DFT code, r²SCAN single point with density of states (36 atoms, 4×4×4 k-mesh, 448-point k-mesh for the density of states, spin-polarised): 5.7 min on 16 vCPUs (AMD EPYC)."]}}